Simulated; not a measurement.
{"formula": "HfO2", "space_group": "Pca2_1", "property": "point defect", "of": {"defect": "Ca on Hf's site"}, "method": {"name": "HSE06 supercell at one k-point, with the atoms relaxed from where r²SCAN left them after a search in PBEsol, and corrected for its size, with r²SCAN's changes of energy in a larger supercell of 192 atoms", "program": "VASP 6.6.1, with our DFT code for the band gap and the permittivities, and pydefect 0.10.1 for the correction", "known_error": "This sort of defect wasn't checked systematically, but donors' levels deeper than 0.1 eV were 0.3 eV from measured ones on average, and anion vacancies' 0.5 eV; it binds localised holes less deeply than our study in r²SCAN, by up to 2 eV in the widest gaps; those tests had no larger supercell and no relaxation in the hybrid. This method failed a later check on impurities of many sorts, though it would have passed without the cases in Ge. It missed 11 of 52 measured levels, and we allowed at most a fifth. With each missed one put at a band edge, it was off by 17% of the gap on average, and a guess of mid-gap by 24%. That leaves out 54 more, which it hadn't settled or hadn't been run for. Of the 33 in hosts other than Ge it missed 2, and was off by 9%, against that guess's 24%."}, "notes": ["Charges from 0 to −2 were calculated, in a supercell of 96 atoms whose images lie 10.5 Å apart. There, at one mean-value k-point, away from Γ, VASP relaxed 27 defect structures with PBEsol, and then, with r²SCAN, the best at each charge that the defect held. A relaxation stops, often at its first step in the second functional, once it is predicted to gain under 4 meV more in the first or 8 meV in the second, and that gain is counted. One that runs out of steps may have up to 50 meV left. The size correction (after Kumagai and Oba) uses a static permittivity of 19 to 24 by axis.", "This Ca has no valence electron left to give once the defect's charge is −2, so at 0 the further holes are on the host's atoms. Only the nearest neighbours are listed, so longer bonds may be left out.", "The remaining notes are on the crystal's structure and ground state.", "The gap in r²SCAN is typically 20 to 30% too narrow, by our tests."], "caution": "Some of these results are doubtful; see the notes after them.", "values": {"host_band_gap_eV": 6.08, "stable_charges": [0, -2], "further_charges_may_be_stable": true, "transition_levels": [{"charges": "0/-2", "above_valence_band_eV": 1.06, "below_conduction_band_eV": 5.03}]}, "structure": {"cell": {"a": 5.247, "b": 5.031, "c": 5.06}, "sites": [["Hf", "4a", 0.0325, 0.233, 0], ["O", "4a", 0.133, 0.43, 0.3602], ["O", "4a", 0.2321, 0.9611, 0.7499]], "relaxed_in": "r²SCAN", "starting_structure": "a calculated one from the Materials Project"}, "ground_state": {"method": "r²SCAN", "program": "our DFT code", "energy_above_hull_meV_per_atom": 20, "magnetic_order": "none"}, "notes_on_the_results": {"notes": ["VASP then relaxed the perfect cell and four of the defect's structures in HSE06, on the same lattice. The perfect cell's atoms moved by up to 0.01 Å, which gained 0.02 eV, and the defect's structures were given the same moves beforehand. The valence-band top is the perfect cell's highest level, moved by r²SCAN's step from its k-point to the true top, and the gap of 6.1 eV is HSE06's by our DFT code. These values leave out spin–orbit coupling, which narrows the ground state's gap by 0.05 eV.", "With r²SCAN, VASP also relaxed the states that are stable or nearly so in a larger supercell, of 192 atoms whose images lie 14.3 Å apart, and corrected them likewise. That changed their energies by −0.04 eV at 0, 0.00 eV at −1 and −0.02 eV at −2. HSE06 wasn't run in that cell, and its energies at those charges are given the same changes.", "As the Fermi level rises through the gap, the defect's charge goes from 0 to −2. (0/−2) lies 1.06 eV above the valence-band top and 5.03 eV below the conduction-band bottom. It takes more than one electron at once (negative U), and there the charge −1 lies 0.21 eV higher. No positive state was found to be stable in the gap.", "Counting from the valence-band top, the study from r²SCAN's energies, in the same gap, has (0/−1) unsettled at 0.70 eV; (−1/−2) at 1.11 eV. That study's energy at a charge of −1 isn't plain r²SCAN's, whose self-interaction tends to spread a carrier. The trapped hole's energy is taken from its orbital, as calculated in the same structure without that carrier.", "At a charge of −2, it has 7 O at 2.19 to 2.42 Å, where Hf had 7 O at 2.03 to 2.25 Å. At a charge of 0, it has 7 O at 2.12 to 2.37 Å, where Hf had 7 O at 2.03 to 2.25 Å, and one O atom has moved 1.0 Å off its site, and two O have formed a bond of 1.48 Å.", "The defect's own relaxation in HSE06 gained 0.03 eV at 0, 0.01 eV at −1 and 0.01 eV at −2. With self-interaction taken out, the study in r²SCAN traps a hole 1.11 eV from the valence-band top, at a charge of −1. Methods can differ by half an eV or more on such a carrier, even on one structure.", "The following capture's numbers are only for information, and aren't settled, since one of its two states isn't counted as stable. At a charge of 0 the defect can capture an electron from the conduction-band bottom, which frees 4.82 eV. The atoms then move, by 6.1 amu^½ Å in mass-weighted distance, and give 4.42 eV to phonons, so the emission peaks at 0.39 eV. Of that relaxation, 0.30 eV is the correction for the cell's size, mostly for the ions' polarisation beyond it. The motion and its forces are only those within the cell. By the forces that set off that motion, the phonons' mean energy is 62 meV, and so the Huang–Rhys factor is 71. That makes the band 1.23 eV wide at half its height in the cold, and 1.35 eV at 300 K. The two states' parabolas cross 0.01 eV up, which is the classical barrier to capture without light. Any error in HSE06's gap passes into these energies. This capture is at the level (0/−1), 1.27 eV above the valence-band top and 4.82 eV below the conduction-band bottom. That isn't among the levels above, since the state at a charge of −1 misses being stable by 0.21 eV where it comes nearest. In that state, with one unpaired electron and 71% of the atoms' spin on one O, it has 7 O at 2.23 to 2.42 Å, where Hf had 7 O at 2.03 to 2.25 Å.", "No run was made at a positive charge, since the search stops where PBEsol shows no level of the defect's own for more holes, so such a state isn't ruled out.", "HSE06 often makes so wide a gap too narrow, by a few tenths of an eV or, in the widest, by over 2 eV, so levels may lie further from one edge or both than is given, and one just inside the true gap may be missed.", "The functionals r²SCAN, HSE06 and DD-RSH-CAM agree that this defect can turn negative (an acceptor level), but not on its charges: in r²SCAN it is stable at a charge of 0, −1 and −2; in HSE06 and DD-RSH-CAM at 0 and −2. A level counts here however deep it is, and needn't dope the crystal. Further charges may be stable in each. The one level that can be compared is (0/−2): HSE06 and DD-RSH-CAM put it 17% and 25% of the way up their gaps, and differ by 8% of the gap. Levels that aren't settled in r²SCAN are left out of this comparison, and the functionals may differ more on those. These results aren't independent: each hybrid starts from r²SCAN's structures and spins and tries no other charge, and r²SCAN takes HSE06's band edges.", "Across a series of dopants on Hf's site in this crystal, r²SCAN, HSE06 and DD-RSH-CAM mostly agree on the trend of the levels that all three give as values. Among 10 dopants, 29 pairs of those levels have the same charges and lie at least 5% of the gap apart in some functional, and all three put 26 of these pairs in the same order. That leaves out any level that one of them doesn't settle, on which they may agree less. On whether a dopant can turn positive, negative, both or neither anywhere in the gap, they agree for 10 of the 10 whose stable charges all three give.", "The remaining notes are on the crystal's structure and ground state.", "The crystal lies 20 meV per atom above another structure of this formula, a measured one (COD 1528988) in space group P2_1/c."]}, "run_times": {"this_property": ["Our DFT code, r²SCAN single point (12 atoms, 96 k-points): 13 s on 4 vCPUs (AMD EPYC).", "Our DFT code, HSE06 single point with band energies (12 atoms, 36 k-points, bands at 10 k-points): 60 s on 16 vCPUs (AMD EPYC).", "Our DFT code, r²SCAN single point with band energies (12 atoms, 128 k-points, bands at 4 k-points): 17 s on 4 vCPUs (AMD EPYC).", "Our DFT code, r²SCAN DFPT Γ-point phonons, permittivity and Born charges with their ground state (12 atoms, 96 k-points, further k-points of its own for the field's response): 32 s on 16 vCPUs (AMD EPYC).", "pydefect, finite-size charge corrections, 25 runs: 2 to 6 s each on 4 vCPUs (AMD EPYC), summing to 80 s.", "Its runs, timed or not, include those on the perfect crystal, and the semilocal search for the defect's structures."]}}